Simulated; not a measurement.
{"material": "Cu(001) on Mo₂B(101) (CuAl₂ structure)", "family": "metal films on borides", "design": {"metal": "Cu(001)", "substrate": "Mo2B(101)"}, "interface": "Cu(001) on Mo₂B(101) (CuAl₂ structure)", "metal_structure": "fcc", "model": "A clean film on a clean face, at 0 K. It is strained to a common cell with at least six of its atoms to a layer, and never to a smaller one or a multiple of that, even where the two lattices match, so it usually meets the face at many different sites. The work of adhesion is the work to part them, or twice the metal's surface energy if that is less. The contact angle follows from it by the Young–Dupré equation.", "method": "r²SCAN+rVV10 with PAW at 450 eV, in the DFT code. The learned potential PET-MAD searched for the face's reconstruction and the film's placing, and DFT relaxed the lowest that it found, with the ceramic's lower half held and the film's outer layers rigid. There is no dipole correction. Each material's crystal and surface energy, and an insulator's band edges, were calculated once beforehand, and aren't among this design's timed runs.", "check_against_measurements": {"summary": "The work of adhesion was compared with published wetting, mostly read at second hand (Samsonov 1973, Passerone 2006 and 2007, and others). Nearly all is of liquid drops, whose works were divided by 0.78, the median ratio of the liquids' measured tensions to the calculated surface energies. On 18 pairs, changes were 1.21 J/m² off, against 1.36 for predicting none. All 18 were calculated to wet fully, though 13 were measured at over 90°, perhaps on oxidised faces. Each value is then twice the metal's surface energy, whatever the substrate. With one disputed pair, Cu on TiB₂, the method is no better than predicting no change. The height is unchecked. Those pairs are all on TiB₂, ZrB₂ and HfB₂, so the other borides are unchecked, as are films of Sb, Bi and compounds.", "properties": {"work of adhesion": {"bar": "missed, with an error in a change of 1.21 J/m² where at most 0.45 was allowed, and 55% of signs right where 80% were needed", "least_change_taken_as_resolved": "1.3 J/m²"}}}, "known_limit": "The work to part is the strained film's, while the metal's surface energy is the unstrained one. The contact angle, the cap on the work of adhesion and any interface energy therefore mix the two, and may be biased where the strain changes the film's area by over 5%, as it does in this cell. The size of that bias wasn't calculated.", "caution": "Some of these results are doubtful; see the notes after them.", "work_of_adhesion_J_per_m2": 3.76, "work_to_part_J_per_m2": 3.76, "work_to_part_before_sides_relax_J_per_m2": 4.58, "work_to_part_by_PET_MAD_J_per_m2": 3.03, "given_back_as_sides_relax_J_per_m2": {"film": 0.72, "ceramic": 0.1}, "contact_angle_degrees": 30, "metal_surface_energy_J_per_m2": 2.02, "ceramic_surface_energy_mean_of_both_faces_J_per_m2": 3.54, "first_layer_above_highest_ceramic_atom_angstrom": 1.51, "first_layer_to_nearest_ceramic_atom": {"Cu–Mo": {"least_angstrom": 2.45, "mean_angstrom": 2.58, "film_atoms": 12, "film_atoms_near_the_least": 12, "near_means_within_angstrom": 0.35}, "Cu–B": {"least_angstrom": 2.06, "mean_angstrom": 2.61, "film_atoms": 12, "film_atoms_near_the_least": 5, "near_means_within_angstrom": 0.35}}, "in_the_top_angstrom_of_a_cell_of_the_bare_face": "2 Mo and 1 B", "area_angstrom2": 80.6, "film_principal_strains": [0.0353, 0.0227], "angle_as_laid_between_film_shortest_in_plane_bond_and_face_shortest_repeat_degrees": 8.1, "k_mesh": [4, 3, 1], "crystals": ["Mo₂B is indexed in I4/mcm, with a = 5.530 Å, c = 4.740 Å, as DFT relaxed it. It started from the Crystallography Open Database's entry 1511240, which PET-MAD relaxed first."], "structure_relaxed_by_PET_MAD": {"cell_angstrom": [[-5.801, 4.404, 0.0], [-6.688, -8.809, 0.0], [0.0, 0.0, 27.448]], "elements": ["Mo", "Mo", "Mo", "Mo", "B", "B", "B", "B", "Mo", "Mo", "Mo", "Mo", "Mo", "Mo", "Mo", "Mo", "B", "B", "B", "B", "Mo", "Mo", "Mo", "Mo", "Mo", "Mo", "Mo", "Mo", "B", "B", "B", "B", "Mo", "Mo", "Mo", "Mo", "Mo", "Mo", "Mo", "Mo", "B", "B", "B", "B", "Mo", "Mo", "Mo", "Mo", "Mo", "Mo", "Mo", "Mo", "B", "B", "B", "B", "Mo", "Mo", "Mo", "Mo", "Mo", "Mo", "Mo", "Mo", "B", "B", "B", "B", "Mo", "Mo", "Mo", "Mo", "Cu", "Cu", "Cu", "Cu", "Cu", "Cu", "Cu", "Cu", "Cu", "Cu", "Cu", "Cu", "Cu", "Cu", "Cu", "Cu", "Cu", "Cu", "Cu", "Cu", "Cu", "Cu", "Cu", "Cu", "Cu", "Cu", "Cu", "Cu", "Cu", "Cu", "Cu", "Cu", "Cu", "Cu", "Cu", "Cu", "Cu", "Cu", "Cu", "Cu", "Cu", "Cu", "Cu", "Cu", "Cu", "Cu", "Cu", "Cu"], "positions_angstrom": [[-7.593, 0.114, 5.5], [-3.021, 0.114, 5.5], [-10.937, -4.291, 5.5], [-6.365, -4.291, 5.5], [-6.581, -1.965, 5.777], [-2.009, -1.965, 5.777], [-3.237, 2.44, 5.777], [-5.353, -6.369, 5.777], [-4.194, -2.59, 5.97], [-5.422, 1.814, 5.97], [-7.538, -6.995, 5.97], [-8.766, -2.59, 5.97], [-5.339, -0.532, 7.101], [-0.766, -0.532, 7.101], [-8.683, -4.936, 7.101], [-4.111, -4.936, 7.101], [-7.573, -1.204, 7.365], [-3.001, -1.204, 7.365], [-4.229, 3.2, 7.365], [-6.345, -5.609, 7.365], [-6.491, -3.22, 7.744], [-7.719, 1.185, 7.744], [-3.147, 1.185, 7.744], [-11.064, -3.22, 7.744], [-4.213, -2.554, 8.937], [-5.441, 1.85, 8.937], [-7.557, -6.959, 8.937], [-8.786, -2.554, 8.937], [-8.872, -0.208, 9.232], [-4.299, -0.208, 9.232], [-5.528, 4.197, 9.232], [-7.643, -4.612, 9.232], [-6.585, -0.766, 9.521], [-2.013, -0.766, 9.521], [-9.93, -5.171, 9.521], [-5.357, -5.171, 9.521], [-6.56, -3.099, 10.763], [-7.774, 1.295, 10.782], [-3.206, 1.29, 10.778], [-11.123, -3.111, 10.76], [-4.231, -3.701, 10.966], [-5.459, 0.688, 10.977], [-0.884, 0.678, 10.958], [-8.812, -3.712, 10.972], [-4.375, -1.346, 11.351], [-5.59, 3.04, 11.35], [-7.716, -5.762, 11.345], [-8.935, -1.337, 11.343], [-6.691, -0.597, 12.573], [-2.105, -0.649, 12.539], [-10.016, -5.034, 12.55], [-5.465, -5.017, 12.495], [-5.622, -2.639, 12.949], [-6.845, 1.742, 13.024], [-8.954, -7.064, 12.976], [-10.194, -2.646, 12.926], [-7.86, -3.294, 13.118], [-3.303, -3.3, 13.158], [-4.514, 1.074, 13.172], [-6.629, -7.748, 13.116], [-4.465, -1.254, 14.398], [-5.609, 3.155, 14.365], [-7.724, -5.645, 14.349], [-9.05, -1.201, 14.334], [-6.708, -1.873, 14.511], [-2.07, -1.916, 14.557], [-9.978, -6.291, 14.54], [-5.437, -6.312, 14.404], [-5.676, -3.942, 14.871], [-6.881, 0.43, 14.989], [-2.286, 0.387, 14.861], [-10.06, -3.871, 14.862], [-8.338, -1.724, 16.662], [-11.543, 0.351, 17.332], [-10.78, -1.745, 16.431], [-11.025, -5.173, 16.757], [-13.846, 0.241, 16.584], [-12.528, -3.327, 15.932], [-13.505, -5.849, 16.536], [-11.238, -7.634, 16.101], [-14.718, -2.052, 16.453], [-15.939, -5.513, 16.751], [-9.158, 0.795, 16.38], [-11.704, 2.765, 16.571], [-7.357, -0.175, 18.236], [-10.331, 1.924, 18.497], [-9.836, -0.758, 18.453], [-9.802, -3.306, 18.214], [-13.058, 1.612, 18.538], [-12.796, -1.461, 18.179], [-12.296, -3.826, 18.358], [-12.051, -6.392, 18.464], [-15.276, -1.404, 18.583], [-14.787, -3.919, 18.222], [-14.571, -6.602, 18.503], [-17.389, -4.389, 18.355], [-8.627, -1.822, 20.167], [-11.528, 0.381, 20.167], [-11.192, -2.188, 20.167], [-10.857, -4.758, 20.167], [-14.093, 0.014, 20.167], [-13.757, -2.556, 20.167], [-13.422, -5.125, 20.167], [-13.086, -7.694, 20.167], [-16.322, -2.923, 20.167], [-15.987, -5.492, 20.167], [-8.963, 0.748, 20.167], [-11.863, 2.95, 20.167], [-7.513, -0.353, 21.948], [-10.413, 1.849, 21.948], [-10.078, -0.72, 21.948], [-9.742, -3.29, 21.948], [-12.978, 1.482, 21.948], [-12.642, -1.087, 21.948], [-12.307, -3.657, 21.948], [-11.972, -6.226, 21.948], [-15.207, -1.454, 21.948], [-14.872, -4.024, 21.948], [-14.536, -6.593, 21.948], [-17.437, -4.391, 21.948]]}, "structure_relaxed_by_DFT": {"cell_angstrom": [[-5.801, 4.404, 0.0], [-6.688, -8.809, 0.0], [0.0, 0.0, 27.448]], "elements": ["Mo", "Mo", "Mo", "Mo", "B", "B", "B", "B", "Mo", "Mo", "Mo", "Mo", "Mo", "Mo", "Mo", "Mo", "B", "B", "B", "B", "Mo", "Mo", "Mo", "Mo", "Mo", "Mo", "Mo", "Mo", "B", "B", "B", "B", "Mo", "Mo", "Mo", "Mo", "Mo", "Mo", "Mo", "Mo", "B", "B", "B", "B", "Mo", "Mo", "Mo", "Mo", "Mo", "Mo", "Mo", "Mo", "B", "B", "B", "B", "Mo", "Mo", "Mo", "Mo", "Mo", "Mo", "Mo", "Mo", "B", "B", "B", "B", "Mo", "Mo", "Mo", "Mo", "Cu", "Cu", "Cu", "Cu", "Cu", "Cu", "Cu", "Cu", "Cu", "Cu", "Cu", "Cu", "Cu", "Cu", "Cu", "Cu", "Cu", "Cu", "Cu", "Cu", "Cu", "Cu", "Cu", "Cu", "Cu", "Cu", "Cu", "Cu", "Cu", "Cu", "Cu", "Cu", "Cu", "Cu", "Cu", "Cu", "Cu", "Cu", "Cu", "Cu", "Cu", "Cu", "Cu", "Cu", "Cu", "Cu", "Cu", "Cu"], "positions_angstrom": [[-7.593, 0.114, 5.5], [-3.021, 0.114, 5.5], [-10.937, -4.291, 5.5], [-6.365, -4.291, 5.5], [-6.581, -1.965, 5.777], [-2.009, -1.965, 5.777], [-3.237, 2.44, 5.777], [-5.353, -6.369, 5.777], [-4.194, -2.59, 5.97], [-5.422, 1.814, 5.97], [-7.538, -6.995, 5.97], [-8.766, -2.59, 5.97], [-5.339, -0.532, 7.101], [-0.766, -0.532, 7.101], [-8.683, -4.936, 7.101], [-4.111, -4.936, 7.101], [-7.573, -1.204, 7.365], [-3.001, -1.204, 7.365], [-4.229, 3.2, 7.365], [-6.345, -5.609, 7.365], [-6.491, -3.22, 7.744], [-7.719, 1.185, 7.744], [-3.147, 1.185, 7.744], [-11.064, -3.22, 7.744], [-4.213, -2.554, 8.937], [-5.441, 1.85, 8.937], [-7.557, -6.959, 8.937], [-8.786, -2.554, 8.937], [-8.872, -0.208, 9.232], [-4.299, -0.208, 9.232], [-5.528, 4.197, 9.232], [-7.643, -4.612, 9.232], [-6.585, -0.766, 9.521], [-2.013, -0.766, 9.521], [-9.93, -5.171, 9.521], [-5.357, -5.171, 9.521], [-6.552, -3.113, 10.753], [-7.769, 1.281, 10.788], [-3.199, 1.275, 10.779], [-11.112, -3.127, 10.759], [-4.214, -3.714, 10.95], [-5.438, 0.676, 10.955], [-0.865, 0.666, 10.941], [-8.79, -3.725, 10.953], [-4.376, -1.362, 11.339], [-5.593, 3.023, 11.336], [-7.72, -5.775, 11.328], [-8.932, -1.357, 11.325], [-6.674, -0.642, 12.538], [-2.084, -0.698, 12.526], [-9.997, -5.085, 12.526], [-5.448, -5.065, 12.468], [-5.6, -2.673, 12.908], [-6.831, 1.701, 13.014], [-8.943, -7.104, 12.955], [-10.185, -2.682, 12.902], [-7.839, -3.318, 13.1], [-3.289, -3.34, 13.148], [-4.5, 1.038, 13.145], [-6.615, -7.778, 13.094], [-4.425, -1.274, 14.335], [-5.572, 3.14, 14.304], [-7.703, -5.664, 14.291], [-9.022, -1.226, 14.279], [-6.679, -1.882, 14.489], [-2.034, -1.942, 14.523], [-9.959, -6.327, 14.504], [-5.418, -6.345, 14.373], [-5.674, -3.967, 14.81], [-6.886, 0.403, 14.969], [-2.275, 0.364, 14.83], [-10.04, -3.896, 14.826], [-8.338, -1.698, 16.604], [-11.553, 0.346, 17.258], [-10.782, -1.75, 16.378], [-11.019, -5.166, 16.709], [-13.846, 0.25, 16.522], [-12.523, -3.346, 15.89], [-13.499, -5.865, 16.453], [-11.227, -7.629, 16.054], [-14.7, -2.047, 16.377], [-15.948, -5.511, 16.699], [-9.188, 0.794, 16.302], [-11.688, 2.756, 16.5], [-7.36, -0.166, 18.15], [-10.334, 1.908, 18.408], [-9.847, -0.749, 18.374], [-9.798, -3.308, 18.115], [-13.053, 1.618, 18.444], [-12.797, -1.47, 18.072], [-12.294, -3.819, 18.29], [-12.051, -6.404, 18.366], [-15.27, -1.41, 18.488], [-14.781, -3.914, 18.112], [-14.568, -6.598, 18.409], [-17.402, -4.392, 18.273], [-8.625, -1.823, 20.049], [-11.525, 0.379, 20.049], [-11.19, -2.19, 20.049], [-10.854, -4.76, 20.049], [-14.09, 0.012, 20.049], [-13.755, -2.558, 20.049], [-13.419, -5.127, 20.049], [-13.084, -7.696, 20.049], [-16.32, -2.924, 20.049], [-15.984, -5.494, 20.049], [-8.96, 0.746, 20.049], [-11.861, 2.948, 20.049], [-7.51, -0.355, 21.829], [-10.41, 1.847, 21.829], [-10.075, -0.722, 21.829], [-9.739, -3.292, 21.829], [-12.975, 1.48, 21.829], [-12.64, -1.089, 21.829], [-12.304, -3.658, 21.829], [-11.969, -6.228, 21.829], [-15.205, -1.456, 21.829], [-14.869, -4.026, 21.829], [-14.534, -6.595, 21.829], [-17.434, -4.393, 21.829]]}, "notes_on_the_results": {"warnings": ["The first layer's atoms have moved sideways against one another by 0.8 Å in rms, so that layer has turned or rearranged under the rest of the film, and the results are for that structure. In PET-MAD this placing takes 3.03 J/m² to part, against a median of 3.01 for all 16."]}, "run_times": ["search of a film's placings with PET-MAD (120 atoms): 140 s on 16 vCPUs (AMD EPYC).", "r²SCAN+rVV10 relaxation of a slab, 6 runs (48 to 120 atoms): 87 to 1,924 s each on 16 vCPUs (Intel Xeon)."]}